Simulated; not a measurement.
{"formula": "IrAs3", "space_group": "Im-3", "property": "Mössbauer parameters", "of": {"nucleus": "193Ir"}, "method": {"name": "r²SCAN", "program": "dft", "known_error": "These runs use's own PAW data, which differ from the ground state's."}, "notes": ["Spin–orbit coupling is left out, which can move the gradients at and beside Ir. In our tests it moved some heavy elements' by next to nothing, and Bi's in Bi₂Se₃ by over half.", "The remaining notes are on the crystal's structure and ground state.", "The ground state's two gaps alone don't show whether spin–orbit coupling has inverted the bands."], "caution": "The crystal's structure or ground state is in some doubt; see the notes after the results.", "structure": {"cell": {"a": 8.514}, "sites": [["Ir", "8c", 0.25, 0.25, 0.25], ["As", "24g", 0, 0.1451, 0.3479]], "relaxed_in": "r²SCAN", "starting_structure": "a measured one from the Crystallography Open Database"}, "values": {"sites": {"Ir": {"isomer_shift_mm_per_s": -0.13, "quadrupole_splitting_mm_per_s": -0.4, "Vzz_1e21_V_per_m2": -2.56, "asymmetry": 0, "Vzz_axis": "along ⟨111⟩"}}}, "ground_state": {"method": "r²SCAN", "program": "dft", "energy_above_hull_meV_per_atom": 0, "magnetic_order": "none"}, "notes_on_the_results": {"notes": ["The parameters are for atoms at rest. Velocities are for the γ ray of 73 keV. The splitting has the sign of eQVzz, for the ground level's tabulated quadrupole moment Q of +751 mb (Stone, IAEA, INDC(NDS)-0833, 2021).", "By Löwdin's projections in the DFT code, Ir's d orbitals hold 8.00 electrons, and dxy + dx²−y² − (dxz + dyz)/2 − dz² is −0.09, with z along the axis of Vzz. These counts move charge from anions to cations, so they compare only between sites with like neighbours, and to about 0.03 electron. A positive imbalance makes Vzz more positive, but uneven p orbitals, which aren't counted, often outweigh it.", "The isomer shift is against Ir metal, from the density at the nucleus by a straight line that is fitted to the measured shifts of 7 sites. So few sites make the known error itself unsure, and five of them are complex ions, which we calculated in salts of our own choice.", "The remaining notes are on the crystal's structure and ground state.", "In r²SCAN, a gap as narrow as this crystal's is often half the real one, or less."]}, "run_times": {"this_property": ["r²SCAN single point with electric field gradients (16 atoms, 5×5×5 k-mesh): 11 s on 4 vCPUs (Intel Xeon).", "r²SCAN single point (16 atoms, 5×5×5 k-mesh): 15 s on 4 vCPUs (Intel Xeon).", "Together these used 1.7 vCPU-minutes."]}}